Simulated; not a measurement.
{"formula": "Fe", "space_group": "Im-3m", "property": "relaxed structure and ground state", "method": {"name": "vdW-DF2", "program": "VASP 6.6.1", "in_general": "The crystal is relaxed with density functional theory in VASP, a plane-wave PAW code, using vdW-DF2, a nonlocal van der Waals functional, with spin. DFT starts from a learned potential's guess (PET-MAD or PET-OMat) where that lies near the starting structure, and from the starting structure too where the guess goes far. A few collinear magnetic orders are tried wherever a moment survives, and the relaxation keeps the starting symmetry unless such an order lowers it. All this is at 0 K, for perfectly ordered crystals, without zero-point energy, spin–orbit coupling or a Hubbard U. VASP gives the energies, forces and stresses, and our own optimiser moves the atoms and the cell, with the stress corrected for the finite cutoff.", "caveats": ["This functional's exchange is a GGA's, which makes a magnetic insulator's gap far too narrow, or closes it. In our test rev-vdW-DF2 gave NiCl₂ 1.0 eV, where HSE06 gave 4.2."]}, "notes": ["This functional's exchange is a GGA's, which makes a magnetic insulator's gap far too narrow, or closes it. In our test rev-vdW-DF2 gave NiCl₂ 1.0 eV, where HSE06 gave 4.2."], "values": {"volume_Å3_per_atom": 12.11, "density_g_per_cm3": 7.66, "formation_energy_eV_per_atom": 0.0, "band_gap_eV": 0.0, "magnetic_order": "ferromagnetic", "net_spin_moment_μB_per_formula_unit": 2.18, "largest_atomic_spin_moment_μB": 2.24}, "structure": {"cell": {"a": 2.893}, "sites": [["Fe", "2a", 0, 0, 0]], "relaxed_in": "vdW-DF2", "starting_structure": "a measured one from the Crystallography Open Database", "before_relaxation": {"space_group": "Im-3m", "cell": {"a": 2.865}, "sites": [["Fe", "2a", 0, 0, 0]]}}, "measured": ["Measured at 298 K: a = 2.865 Å (Zhang and Guyot, Physics and Chemistry of Minerals, 1999; COD 9006587). The relaxed volume is 3.0% larger."], "notes_on_the_results": {"notes": ["Relaxed Fe: space group Im-3m, 1 atom in the primitive cell, 12.11 Å³ per atom, 7.66 g/cm³", "Neighbours: Fe has 14 Fe (8 at 2.51 and 6 at 2.89 Å).", "Formation energy: 0.000 eV per atom, from ferromagnetic bcc Fe (space group Im-3m).", "Magnetism: ferromagnetic, with a net moment of 2.18 μB per formula unit (μ₀M = 2.102 T). The moments within atomic spheres, whose radii are about 0.4 of each atom's shortest bond and so grow with it, are Fe 2.24 μB.", "This is the lowest state found from nine collinear starts. On the structure relaxed from parallel spins, rougher runs with fewer k-points give the states these energies in meV per Fe, by the share of Fe–Fe pairs that are opposed: parallel, 0; 1/4 at 2.51 Å and 1/3 at 2.90 Å, +78; half at 2.51 Å and 1/3 at 2.90 Å, +167; half at 2.51 Å and all at 2.90 Å, +182; all at 2.51 Å and none at 2.90 Å (1.5 μB on Fe), +432. With each relaxed and with the full k-points, the best other state lies 66 meV per Fe higher. The best other state turns over less often than the simplest orders do, as with two layers up and two down, or unevenly, as with one spin in four. The lowest of those simplest orders lies at +211 meV per Fe in the rougher runs. The list leaves out further states, from +211 up.", "Band gap (vdW-DF2): none, so it is a metal. The density of states at the Fermi level, averaged over about 0.1 eV, is 1.09 per eV per atom. Its spin polarisation is 49%, in favour of the majority spin."]}, "run_times": {"this_calculation": ["VASP, vdW-DF2 single point, 13 runs (light settings): from 9 s (1 atom, 15×15×15 k-mesh) to 91 s (4 atoms, 1,024 k-points, spin-polarised) on 16 vCPUs, summing to 6.8 min.", "The learned potential PET-OMat, finite-difference Hessian to precondition DFT's relaxation, 7 runs: from 7 s (2 atoms) to 12 s (4 atoms) on 4 vCPUs (AMD EPYC), summing to 67 s.", "VASP, vdW-DF2 relaxation, 7 runs (spin-polarised): from 55 s (1 atom, 16×16×16 k-mesh, 3 steps) to 13 min (4 atoms, 2,420 k-points, 4 steps) on 16 vCPUs, summing to 31 min.", "VASP, vdW-DF2 single point with band energies (1 atom, 21×21×21 k-mesh, bands at 298 k-points, spin-polarised): 34 s on 16 vCPUs (Intel Xeon).", "Together these used 10 vCPU-hours."]}}